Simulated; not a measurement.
{"formula": "K2NpF8", "space_group": "I4/mmm", "property": "band gap", "method": {"name": "HSE06, without phonons or spin–orbit coupling", "program": "dft", "known_error": "We have no test on such magnets, and in our tests on four magnetic dioxides of actinides HSE06 missed the measured gap by 0.3 eV on average."}, "notes": ["Spin–orbit coupling, which is left out, splits a partly filled f shell, and may change this gap markedly.", "Coordinates of k are in the reciprocal axes of the conventional cell.", "The remaining notes are on the crystal's structure and ground state.", "A partly filled 5f shell has several states in r²SCAN, and a calculation can end in one that is up to 0.1 eV per atom above the lowest, with another gap and another ranking of the magnetic orders.", "The ground state's moments on neptunium are the spins alone, without the orbital moments that spin–orbit coupling brings. The real moments on neptunium, and their order, may be quite different, or they may vanish.", "r²SCAN puts the filled 5f levels of neptunium too high and the empty ones too low, so the real gap may be much wider than r²SCAN's, as it was by 1.5 to 2 eV in our tests of three dioxides.", "r²SCAN can choose the wrong magnetic order, or give one to a crystal that really has none."], "caution": "Some of these results are doubtful; see the notes after them.", "values": {"band_gap_eV": 3.28, "gap_type": "direct", "valence_top_at": "zone-boundary point k = (0, 0, 1)", "conduction_bottom_at": "zone-boundary point k = (0, 0, 1)", "least_direct_gap_eV": 3.28, "band_gap_with_spin_orbit_eV": null}, "structure": {"cell": {"a": 6.282, "c": 10.773}, "sites": [["K", "4d", 0, 0.5, 0.25], ["Np", "2a", 0, 0, 0], ["F", "16m", 0.1943, 0.1943, 0.1134]], "relaxed_in": "r²SCAN", "starting_structure": "a calculated one, made by putting other elements into a structure from the Materials Project or the Crystallography Open Database and relaxing it with the learned potential PET-OMat"}, "ground_state": {"method": "r²SCAN", "program": "dft", "energy_above_hull_meV_per_atom": 25, "band_gap_eV": 0.9, "band_gap_with_spin_orbit_eV": 0.68, "magnetic_order": "ferromagnetic", "kind_of_order_is_decided_in_this_method": false}, "notes_on_the_results": {"notes": ["Both edges belong to the majority spin.", "The conduction bands are as low at the zone-boundary point k = (0.5, 0.5, 0), to within 0.01 eV.", "HSE06's state is the lower of two that were found with the d or f orbitals filled differently, by 76 meV per atom.", "HSE06 with spin–orbit coupling isn't set up here for magnets. The change that the coupling makes in r²SCAN would leave a gap of 3.07 eV, but what it does to this partly filled shell there needn't hold in HSE06.", "The remaining notes are on the crystal's structure and ground state.", "The crystal lies 25 meV per atom above another structure of this formula, one built by analogy with a form of K₂ReF₈, in space group Pnma.", "The magnetic order is undecided, since the lowest states are too close to rank with confidence."]}, "run_times": {"this_property": ["HSE06 single point with band energies, 2 runs (11 atoms, 32 k-points, bands at 2 k-points, spin-polarised): 61 to 86 s each on 16 vCPUs (Intel Xeon).", "PBEsol+U single point, 2 runs (11 atoms, 16 k-points, spin-polarised): 4 to 5 s each on 4 vCPUs.", "PBEsol+U search for the lowest filling of the orbitals (11 atoms, 16 k-points, spin-polarised, light settings): 42 s on 4 vCPUs (Intel Xeon).", "Together these used 43 vCPU-minutes."]}}